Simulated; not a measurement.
{"step": "a step that breaks Ge92–F244, Ge93–H243, Ge94–O131, Al123–O220, O207–Al209 and O234–H245 and forms Ge92–O99, Ge93–O189, Ge93–F244, Al120–O207, Al160–O234, Al169–F244 and H243–H245, which the search gave in place of Ge–H + HF → Ge–F + H₂", "site": "a dangling bond on Ge, backed by three Ge", "place": "0.7 Å into the Ge from interface 1, the upper (001) face of Ge under Al₂O₃", "stack": "Al₂O₃ on Ge(001)", "model": "The clean cell has 242 atoms and is 11.4 × 11.4 Å in the plane. It repeats 17 Å of Ge and 13 Å of amorphous Al₂O₃, with no vacuum. The cell is a periodic stack of 17 Å of Ge(001), at its own r²SCAN lattice in the plane, and 13 Å of amorphous Al₂O₃, of about 3.1 g/cm³. The channel's two faces have 25 Ge–O and 4 Ge–H bonds, and 2 Ge–Ge between their own atoms. The film has just enough oxygen to close every shell. The learned potentials NEP89 and PET-MAD melted the film and cooled it over about 140 ps, with restraints that kept the faces' chosen bonds, the layers and a small dipole, and kept it from crystallising. It was chosen from several such quenches for a clean gap and a weak field in the channel, in r²SCAN. r²SCAN made and undid 12 defects in it, to let it settle, and relaxed its atoms and its period. A real interface has many local structures, and this is only one model. ", "method": "Plane-wave PAW DFT in our DFT code, with waves that fade out about a cutoff of 510 eV and end at 561, the one k-point (¼, ¼, ¼) and 0.01 eV of Gaussian smearing. A model of springs sketched routes for this step, with its possible partners and the sides from which they meet. PET-MAD and another learned potential followed those, and proposed 5 routes. The meta-GGA r²SCAN took a single point at each one's top, and relaxed the ends of each, with all atoms free in a fixed lattice. It ran a climbing-image nudged elastic band of five inner images on 2 of them, and the one with about the lowest top is given, with a preference for the named bonds and for low ends. The screened hybrid HSE06 then relaxed that route's ends and band again. The values in the double range-separated hybrid HISS are single points on HSE06's structures. The values in r²SCAN+rVV10 and the GGA RPBE are single points on r²SCAN's structures. The periodic images of each stage's fitted dipole are removed by this study's own model of layered dielectrics. Every functional's start, top and end were solved with a search for lower electronic states. This is one step at one site of one model, and another mechanism can be lower. The energies have no vibrations, tunnelling or temperature.", "known_errors": "Against 10 measured activation energies of H₂'s reaction with dangling bonds and of the H's loss, with zero-point terms, HSE06 was 0.35 eV off on average (16% of their size). That missed our marks, but beat predicting no change between like cases. The others' mean misses were: HISS 0.36 eV (17%), r²SCAN 0.39 eV (18%). At the Si and Ge of a channel, its barriers counted from H₂ in the gas were on average 0.33 eV too low (21%), and its energies to free an H atom 0.48 eV too high (18%). Some of the measured barriers count from H₂ dissolved in the oxide, which could move that first error by 0.1 eV (6%) either way. Those are all in Si, SiGe, SiC or SiO₂, and no other material's, passivant's or step's energy was checked. In 162 cases drawn at random, a wider search from another seed found a top over 0.1 eV lower in r²SCAN for 11, by up to 1.05 eV (65% of its barrier). In 124 cases, VASP's r²SCAN barrier on the same structures differed by 0.01 eV on average (0.9%). A site alone was relaxed once from the clean stack's structure, with no search for lower forms. ", "notes": ["The path was begun for the named step, so a more direct one between these ends can be much lower.", "In HSE06 and r²SCAN the step between the relaxed ends differs from its name, as Ge92–F244 also breaks, Ge94–O131 also breaks, O234–H245 also breaks, F244–H245 is parted at both ends, Ge92–O99 also forms and Ge93–O189 also forms.", "In HSE06 and r²SCAN the program warned that an end may lie above its minimum, which would make the barrier from it too low.", "In HSE06 and r²SCAN an atom over 5 Å away moves by over 0.4 Å between the ends, so the energies may include a change in the stack itself.", "In HSE06 the path from the end has to climb at least 1.29 eV out of a well past the top, which is more than its barrier. So no rate is given that way.", "In HSE06 the path passes a well of at least 1.29 eV, so it is more than one step, and only one of its tops was climbed.", "In HSE06 the path dips at least 1.28 eV under its start on that side of the top, so the barrier from that dip is higher.", "In r²SCAN the path passes a well of at least 0.30 eV, so it is more than one step, and only one of its tops was climbed.", "In r²SCAN the path dips at least 0.30 eV under its start on that side of the top, so the barrier from that dip is higher."], "conventions": "The reaction energy is the end's less the start's. Each is this route's own local minimum, with the reactants or the products side by side, and their lowest form can lie well under it. Atoms keep their numbers in the clean stack, but for added ones and the site's own H, which follow those, and z runs across the layers. Each near atom is given in one periodic image, so a bond may cross the cell's edge. An IAO charge is an atom's charge in our DFT code's intrinsic atomic orbitals.", "bonds_in_HSE06": {"broken": ["Ge92–F244", "Ge93–H243", "Ge94–O131", "Al123–O220", "O207–Al209", "O234–H245"], "formed": ["Ge92–O99", "Ge93–O189", "Ge93–F244", "Al120–O207", "Al160–O234", "Al169–F244", "H243–H245"]}, "barrier_eV": {"HSE06": 1.41, "HISS": 1.66, "r²SCAN": 1.28, "RPBE": 0.99}, "reverse_barrier_eV": {"HSE06": 1.04, "HISS": 1.17, "r²SCAN": 1.06, "r²SCAN+rVV10": 1.06, "RPBE": 0.99}, "reaction_energy_eV": {"HSE06": 0.37, "HISS": 0.49, "r²SCAN": 0.22, "r²SCAN+rVV10": 0.2, "RPBE": 0.0}, "agreement_of_the_functionals": {"spread_of_the_barrier": "0.67 eV, or 48% of HSE06's barrier", "all_give_the_reaction_energy_one_sign": false}, "paths": {"HSE06": {"distance_along_it_angstrom": [0.0, 2.5, 4.22, 5.76, 7.71, 10.08, 13.33], "uncorrected_energy_eV": [0.0, 0.01, -1.28, -0.14, -0.08, 1.39, 0.36], "lengths_angstrom": {"Ge92–O99": [3.18, 1.94, 1.93, 1.93, 1.93, 1.93, 1.92], "Ge92–F244": [1.82, 2.71, 2.88, 2.74, 2.9, 3.43, 3.37], "Ge93–O189": [3.4, 3.34, 3.05, 3.17, 1.87, 1.93, 1.86], "Ge93–H243": [1.52, 1.52, 2.31, 1.54, 1.56, 1.84, 3.07], "Ge93–F244": [2.66, 3.38, 3.25, 3.44, 3.13, 2.01, 2.03], "Ge94–O131": [2.0, 1.99, 2.78, 2.77, 2.8, 2.76, 2.8], "Al120–O207": [2.7, 2.67, 1.87, 1.88, 1.89, 1.87, 1.86], "Al123–O220": [2.12, 2.1, 2.18, 2.52, 2.78, 2.87, 2.91], "Al160–O234": [2.8, 2.67, 2.67, 2.77, 2.7, 2.19, 2.04], "Al169–F244": [3.16, 1.76, 1.76, 1.77, 1.76, 1.93, 1.91], "O207–Al209": [1.92, 1.91, 2.74, 2.67, 2.83, 2.79, 2.77], "O234–H245": [0.97, 1.43, 3.75], "H243–H245": [2.08, 2.07, 2.82, 2.22, 1.54, 0.84, 0.75], "F244–H245": [2.09, 2.63, 2.63, 2.59, 2.57, 2.37, 4.94]}}, "r²SCAN": {"distance_along_it_angstrom": [0.0, 2.5, 3.87, 5.89, 8.34, 10.03, 11.72], "uncorrected_energy_eV": [0.0, -0.05, -0.3, -0.12, 1.27, 0.57, 0.21], "lengths_angstrom": {"Ge92–O99": [3.14, 1.95, 1.94, 1.94, 1.93, 1.93, 1.93], "Ge92–F244": [1.83, 2.69, 2.76, 2.86, 3.42, 3.36, 3.36], "Ge93–O189": [3.42, 3.35, 3.08, 1.88, 1.94, 1.89, 1.87], "Ge93–H243": [1.52, 1.53, 1.62, 1.54, 1.84, 2.75, 3.03], "Ge93–F244": [2.67, 3.41, 3.36, 3.15, 2.02, 2.01, 2.03], "Ge94–O131": [2.0, 1.99, 2.76, 2.81, 2.77, 2.76, 2.8], "Al120–O207": [2.72, 2.67, 1.88, 1.89, 1.87, 1.87, 1.87], "Al123–O220": [2.14, 2.12, 2.25, 2.81, 2.88, 2.92, 2.92], "Al160–O234": [2.82, 2.71, 2.74, 2.77, 2.17, 2.05, 2.04], "Al169–F244": [3.16, 1.76, 1.77, 1.77, 1.92, 1.92, 1.91], "O207–Al209": [1.93, 1.92, 2.71, 2.84, 2.81, 2.79, 2.79], "O234–H245": [0.97, 1.45, 2.43, 3.68], "H243–H245": [2.11, 2.1, 2.41, 1.65, 0.84, 0.74, 0.74], "F244–H245": [2.06, 2.64, 2.61, 2.57, 2.4, 3.39, 4.87]}}}, "hydrogen's_vibrations_in_r²SCAN": {"moving_atoms_with_all_others_held": ["H243", "H245"], "harmonic_modes_per_cm": {"start": [537, 567, 677, 854, 2111, 3626], "top": ["413i", 783, 1071, 1129, 1314, 2771], "end": [210, 341, 494, 580, 641, 4342]}, "zero_point_energy_to_add_eV": {"barrier": {"H": -0.081, "D": -0.057}, "reverse_barrier": {"H": 0.028, "D": 0.02}, "reaction_energy": {"H": -0.109, "D": -0.077}}}, "rates": {"about": "Estimates as (kT/h) exp(−barrier/kT), with any zero-point term above, and with no entropy or tunnelling. They are for atoms that already lie as at that end, so the supply of a reactant isn't in them. A barrier under 0.15 eV has none, nor has a path with no top between its ends, or an end that is held or that lies over a dip. The isotope ratio is from the harmonic partition functions of the modes above. An error of 0.1 eV is a factor of 18 at 125 °C, and of 6 at 400 °C.", "reverse at 125 °C": {"log10_per_second": {"r²SCAN": -0.9, "r²SCAN+rVV10": -0.9, "RPBE": 0.0}, "spread_in_decades": 0.9, "rate_over_that_with_D_for_every_moving_H": 1.5}, "reverse at 400 °C": {"log10_per_second": {"r²SCAN": 5.0, "r²SCAN+rVV10": 5.0, "RPBE": 5.5}, "spread_in_decades": 0.5}}, "electrons_in_HSE06": {"gap of Ge, eV": 0.67, "start": {"iao_charges": {"H243": 0.01, "F244": -0.57, "H245": 0.4, "Ge93": 0.11}}, "top": {"iao_charges": {"H243": -0.06, "F244": -0.53, "H245": 0.18, "Ge93": 0.75}}, "end": {"iao_charges": {"H243": -0.01, "F244": -0.54, "H245": 0.05, "Ge93": 0.73}}}, "ends_in_HSE06": {"start": [{"atom": "H243", "bonds_angstrom": {"Ge93": 1.523}}, {"atom": "F244", "bonds_angstrom": {"Ge92": 1.821}}, {"atom": "H245", "bonds_angstrom": {"O234": 0.961}}, {"atom": "Ge93", "bonds_angstrom": {"H243": 1.523, "Ge82": 2.41, "Ge87": 2.422, "Ge94": 2.473}, "bond_angles_degrees": [98.3, 103.7, 108.5, 110.0, 117.0, 118.2]}], "end": [{"atom": "H243", "bonds_angstrom": {"H245": 0.747}}, {"atom": "F244", "bonds_angstrom": {"Al169": 1.912, "Ge93": 2.03}, "bond_angles_degrees": [127.2]}, {"atom": "H245", "bonds_angstrom": {"H243": 0.747}}, {"atom": "Ge93", "bonds_angstrom": {"O189": 1.86, "F244": 2.03, "Ge82": 2.486, "Ge87": 2.564, "Ge94": 2.695}}]}, "near_atoms_in_HSE06_angstrom": {"start": {"H245": [-1.0, -0.82, -0.41], "H243": [-1.01, -0.23], "O234": [-1.1, -1.23, 0.45], "Ge93": [-0.61, 1.59, -1.66], "Al160": [1.46, -0.95, 1.54], "O107": [1.78, -0.75, -0.16], "F244": [-2.51, -0.28, -1.75], "O189": [-1.36, 2.19, 1.61], "O194": [0.54, 0.22, 2.47], "Ge96": [1.44, -1.75, -1.54], "Ge87": [0.28, -0.22, -3.0], "Al169": [-2.71, -1.31, 1.24], "Al147": [-1.16, 0.87, 2.63], "Al156": [-0.58, -2.97, 0.98], "O98": [0.27, -3.01, -0.85], "O208": [-2.78, 0.01, 2.39], "Ge94": [0.85, 3.53, -1.19], "Al153": [-0.11, 3.37, 1.4], "O126": [0.93, 2.84, 2.8], "O105": [1.56, 3.32, 0.52], "O103": [-3.94, -1.53, 0.09], "Ge82": [-2.49, 2.56, -2.83], "O220": [-0.89, 1.13, 4.4], "O131": [-0.76, 4.16, -0.17], "O100": [4.65, 0.49, 0.51], "Al199": [2.7, 3.18, 2.01], "O167": [3.07, 1.64, 3.02], "Ge79": [-1.21, -1.65, -4.3], "Ge84": [-2.59, -3.13, -2.87], "Ge89": [4.81, 1.41, -0.95], "Ge92": [-3.87, -1.48, -1.63], "O207": [-0.56, 4.89, 2.2], "Al123": [-0.39, -0.55, 5.59], "Al120": [1.23, 4.08, 4.05], "Al209": [-1.89, 5.22, 0.85], "Ge83": [-5.49, -0.09, -2.72], "O99": [5.17, -3.42, -0.62]}, "top, those over 0.1 Å from the start": {"H245": [0.0, 0.0, 0.0], "H243": [0.47, 0.68, -0.19], "O234": [-0.6, -1.17, 0.56], "Ge93": [-0.87, 1.69, -0.93], "Al160": [1.36, -1.05, 1.52], "O107": [2.08, -1.06, -0.11], "F244": [-2.3, 0.38, -0.43], "O189": [-0.98, 2.08], "Ge96": [1.35, -1.78, -1.51], "Ge87": [-0.03, -0.15, -2.72], "Al169": [-2.37, -1.01, 0.92], "Al147": [-1.03, 1.0, 2.39], "O98": [0.33, -3.16, -0.83], "O208": [-2.66, 0.21, 2.23], "Ge94": [1.19, 3.31, -1.32], "Al153": [-0.02, 3.62, 1.25], "O126": [1.01, 2.79, 2.55], "O105": [1.66, 3.61, 0.4], "O103": [-3.68, -1.75, 0.09], "Ge82": [-2.52, 2.51, -2.61], "O220": [-0.89, 1.61, 4.04], "O131": [-0.98, 4.42, -0.01], "O100": [4.51, 0.62, 0.57], "Ge79": [-1.24, -1.71, -4.18], "Ge84": [-2.67, -3.22, -2.83], "Ge92": [-4.4, -2.17, -1.38], "O207": [4.77, 2.57], "Al123": [-0.29, -0.65, 5.71], "Al120": [0.97, 4.22, 3.82], "Al209": [-2.23, 5.39, 0.64], "Ge83": [-5.45, -0.29, -2.59], "O99": [5.59, -3.36, -0.74]}, "end, those over 0.1 Å from the start": {"H245": [2.44, 1.07, 0.42], "H243": [1.8, 1.42, 0.55], "O234": [-0.56, -1.18, 0.58], "Ge93": [-0.84, 1.57, -1.0], "Al160": [1.28, -1.08, 1.46], "O107": [2.13, -1.14, -0.11], "F244": [-2.36, 0.33, -0.47], "O189": [-0.79, 1.88, 0.83], "O194": [0.61, 0.17, 2.52], "Ge96": [1.4, -1.88, -1.48], "Ge87": [0.07, -0.22, -2.59], "Al169": [-2.34, -1.02, 0.88], "Al147": [-0.99, 0.91, 2.35], "O98": [0.32, -3.21, -0.83], "O208": [-2.66, 0.2, 2.19], "Ge94": [1.17, 3.33, -1.32], "Al153": [-0.04, 3.57], "O126": [1.01, 2.76, 2.51], "O105": [1.61, 3.75, 0.39], "O103": [-3.65, -1.82, 0.09], "Ge82": [-2.49, 2.49, -2.62], "O220": [-0.92, 1.6, 3.98], "O131": [-1.09, 4.3, 0.01], "O100": [4.57, 0.57, 0.54], "Ge79": [-1.28, -1.66, -4.11], "Ge84": [-2.69, -3.24, -2.81], "Ge89": [4.86, 1.32, -0.98], "Ge92": [-4.41, -2.19], "O207": [-0.36, 4.71, 2.56], "Al123": [-0.29, -0.66, 5.7], "Al120": [0.94, 4.2, 3.8], "Al209": [-2.26, 5.36, 0.66], "Ge83": [-5.44, -0.3, -2.59], "O99": [5.57, -3.37, -0.73]}}, "other_routes_in_r²SCAN": ["Its top lies 0.30 eV over the given one's, and in it O189–H245 also breaks, F244–H245 doesn't change as named and Ge93–O189 also forms."], "run_times": ["r²SCAN relaxation in our DFT code (242 atoms): 102 s on 16 vCPUs (AMD EPYC).", "r²SCAN single point with a search for lower states in our DFT code, 4 runs (242 to 244 atoms): 150 to 341 s each on 16 vCPUs (AMD EPYC, Intel Xeon).", "sketches of the reaction's routes from a model of springs: 4 s on 2 vCPUs (AMD EPYC).", "searches for saddles and their ends with a learned potential, and not DFT (244 atoms): 98 s on one shared H100.", "r²SCAN single point in our DFT code, 5 runs (244 atoms): 76 to 176 s each on 16 vCPUs (AMD EPYC, AMD EPYC 9755, Intel Xeon, Intel Xeon 6975P-C).", "r²SCAN relaxation of a reaction's end in our DFT code, 12 runs (244 atoms): 133 to 591 s each on 16 vCPUs (AMD EPYC, Intel Xeon).", "search of the reaction's routes with the learned potential PET-MAD (244 atoms): 829 s on 16 vCPUs (Intel Xeon).", "r²SCAN elastic band in our DFT code, 2 runs (244 atoms): 860 to 1,171 s each on 32 vCPUs (AMD EPYC).", "r²SCAN relaxation of a reaction's end in our DFT code (242 atoms): 29 s on one H100.", "r²SCAN single point with a search for lower states in our DFT code (242 atoms): 19 s on one H100.", "HSE06 relaxation in our DFT code (242 atoms): 231 s on 32 vCPUs (AMD EPYC).", "HSE06 single point with a search for lower states in our DFT code, 5 runs (242 to 244 atoms): 46 to 51 s each on one H100.", "HSE06 relaxation of a reaction's end in our DFT code, 2 runs (244 atoms): 527 to 775 s each on 32 vCPUs (AMD EPYC, Intel Xeon).", "HSE06 elastic band in our DFT code (244 atoms): 210 s on one H100.", "HSE06 relaxation of a reaction's end in our DFT code (242 atoms): 31 s on one H100.", "HISS single point with a search for lower states in our DFT code, 4 runs (242 to 244 atoms): 60 to 67 s each on one H100.", "HISS single point with a search for lower states in our DFT code (242 atoms): 83 s on one H200.", "RPBE single point with a search for lower states in our DFT code, 4 runs (242 to 244 atoms): 152 to 370 s each on 16 vCPUs (AMD EPYC, Intel Xeon).", "RPBE single point with a search for lower states in our DFT code (242 atoms): 13 s on one H100.", "r²SCAN+rVV10 single point with a search for lower states in our DFT code, 4 runs (242 to 244 atoms): 232 to 352 s each on 16 vCPUs (AMD EPYC, Intel Xeon).", "r²SCAN+rVV10 single point with a search for lower states in our DFT code (242 atoms): 17 s on one H100.", "r²SCAN displacements of hydrogen in our DFT code, 3 runs (244 atoms): 552 to 1,029 s each on 16 vCPUs (AMD EPYC, Intel Xeon)."]}